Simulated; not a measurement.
{"material": "amorphous SiO₂/largely crystalline HfO₂ with an oxide layer of 50% Lu and 50% V", "family": "dipole layers between amorphous silica and largely crystalline hafnia", "design": {"dopant": "V", "codopant": "Lu", "share": 50}, "added_cations_1e14_per_cm2": {"Lu": 3.63, "V": 3.63}, "method": "Learned potentials made this structure. NEP89 quenched the two films, and PET-MAD relaxed them, and then, with every mass set to 25 u, melted the middle of the stack at 5000 K, held it at 3200 K for 4.5 ps, cooled it to 1400 K in 9 ps and then to 100 K, and relaxed it. r²SCAN at 500 eV (PAW, Γ point, dipole correction) then relaxed it for up to 12 steps, towards 0.12 eV/Å. Atoms tagged 0 stayed where the potentials put them, and those tagged 2 moved as one body. The undoped stacks' and crystalline oxides' values were calculated beforehand in the DFT code, with the same PAW files. A threshold shift is the vacuum step of a blank, which is the same stack with a layer of HfO₂, less this stack's.", "check_against_measurements": "This method missed its check: for six elements, differences between mean shifts were 0.32 V off, where 0.25 was allowed and predicting no change gives 0.44. That supports a large change's direction, and not its size. The other quantities are unchecked. No measured shift was compared for Lu. No measured shift was compared for V.", "limits": "There is no silicon channel, gate metal or fixed charge, and the layer was put at the interface by hand. The potentials have no explicit long-range electrostatics. PET-MAD's energies favour large dipoles more than r²SCAN's do, so it probably exaggerates differences between layers. The slab's free faces can set its gap. The melt's height is fixed by an assumed volume for each oxide, which the added thickness mostly repeats.", "note": "This is one small glass. Its step scatters from glass to glass by 0.6 to 1.2 V, depending on the layer, so only the mean of many is a prediction. A state's shares are as the DFT code divides it among the atoms, and another division would give other shares.", "zero_of_the_shifts": "The blank only adds HfO₂ to HfO₂, which should shift nothing, yet its vacuum step lies 0.26 ± 0.05 V from that of the stack with no layer, for an unknown cause. So the zero of these shifts is unsure by about that much, and those from the blank were mostly more negative than the measured ones. This layer's mean shift is negative from the blank and positive from the stack with no layer, so the calculation doesn't show which way it moves a threshold.", "threshold_shift_of_all_cells_V": {"mean": -0.132, "standard_error": 0.076, "cells": 128, "mean_from_the_stack_with_no_layer": 0.132}, "r2SCAN": {"vacuum_step_hafnia_less_silica_eV": -1.555, "slab_gap_eV": 2.013, "highest_filled_state_shares": {"Si": 0.0, "O": 0.96, "Hf": 0.04, "Lu": 0.0, "V": 0.0}, "lowest_empty_state_shares": {"Si": 0.0, "O": 0.22, "Hf": 0.02, "Lu": 0.01, "V": 0.74}, "threshold_shift_V": -0.75, "largest_force_left_eV_per_angstrom": 0.114, "dopants": {"Lu": {"effective_coordination_number": 5.2, "oxygen_bond_angstrom": 2.219, "share_of_its_oxygens_on_Si": 0.26, "share_of_its_oxygens_on_Hf": 0.68}, "V": {"effective_coordination_number": 4.09, "oxygen_bond_angstrom": 1.736, "share_of_its_oxygens_on_Si": 0.11, "share_of_its_oxygens_on_Hf": 0.72}}, "Si_O_Si_bridges": 42, "oxygens_on_one_Si": 12, "O_O_bonds": 0}, "structure_from_the_learned_potentials": {"cell_angstrom": [10.5, 10.5, 30.0], "elements": "Si O Si Si Si O O Si O O Si O O O O O Si O Si O O O O Si O Si Si O O O O Si O O O Si Si Si O O O Si Si Si Si O Si O O O O O O Si O O Si O O O O O O O O O Si O O Si O O Hf Hf O O O O Hf O Hf O O O O O O O Hf O O O O Hf Hf O O O Hf Hf O O Hf Hf O O O Hf O O O O O O O Hf Hf O Hf O O O O O O O O Hf O Hf O Hf Hf O O Hf O Hf O Hf O Hf Hf O O O Lu O V O Lu O O O O O Lu O V V V O Lu O O O O O", "tags": "000101000001100001110101011000110100001110110110101011000011010011101011212221211122111211212222122122212211221122212211112211121211211221221111111111111111111111111111", "positions_angstrom": [[4.517, 4.554, 6.399], [3.075, 4.313, 7.092], [4.161, 9.939, 6.416], [6.632, 5.639, 14.034], [8.043, 7.101, 6.482], [4.461, 0.569, 10.369], [4.951, 3.144, 5.742], [3.866, 0.668, 8.897], [1.1, 3.578, 8.759], [8.564, 9.489, 8.848], [5.426, 1.963, 6.759], [2.971, 7.921, 14.054], [7.707, 9.919, 11.293], [9.339, 2.092, 8.487], [1.422, 2.11, 6.652], [8.844, 5.83, 5.885], [1.598, 0.598, 7.232], [8.518, 0.84, 13.482], [4.488, 0.713, 11.969], [9.744, 8.268, 10.945], [9.036, 8.365, 6.544], [1.891, 3.689, 11.431], [6.899, 2.22, 7.325], [9.836, 5.651, 14.024], [2.257, 0.732, 8.711], [5.187, 6.009, 11.39], [9.009, 9.637, 10.414], [7.51, 6.721, 7.979], [4.508, 1.939, 8.113], [8.569, 0.456, 6.59], [0.507, 5.976, 11.037], [0.342, 7.432, 11.754], [5.689, 4.797, 7.506], [2.884, 4.156, 13.741], [2.621, 10.382, 6.197], [6.006, 6.187, 8.278], [9.541, 4.578, 6.601], [8.461, 1.982, 7.106], [4.286, 7.313, 11.806], [5.731, 6.126, 9.869], [9.864, 3.591, 10.699], [9.264, 9.726, 7.38], [3.304, 3.651, 12.259], [7.241, 7.014, 18.321], [1.624, 3.633, 7.206], [3.967, 9.756, 12.635], [3.168, 8.288, 12.492], [5.227, 0.574, 5.944], [6.421, 5.908, 12.424], [0.638, 4.596, 6.341], [2.065, 0.554, 11.464], [5.017, 7.252, 7.557], [1.789, 8.154, 11.668], [7.323, 10.466, 12.79], [9.304, 4.631, 8.234], [4.519, 5.859, 5.408], [5.155, 7.275, 5.931], [0.322, 10.137, 7.425], [6.085, 6.824, 14.93], [6.958, 9.236, 13.718], [6.736, 7.377, 5.547], [10.427, 7.039, 13.338], [4.384, 8.617, 5.51], [4.37, 9.854, 8.056], [10.428, 4.428, 13.051], [10.036, 0.384, 10.674], [0.478, 4.438, 11.51], [8.979, 3.137, 6.084], [7.524, 8.342, 17.445], [10.008, 3.449, 9.119], [3.825, 2.134, 12.409], [4.324, 8.185, 16.538], [3.611, 2.958, 23.072], [1.591, 4.265, 20.28], [8.854, 1.547, 22.587], [3.613, 1.585, 24.546], [1.864, 4.075, 22.77], [7.484, 5.581, 17.668], [0.112, 2.961, 23.067], [5.799, 4.328, 14.504], [6.864, 3.807, 18.379], [8.535, 10.323, 16.044], [5.36, 1.547, 22.586], [3.609, 6.845, 24.517], [0.618, 1.934, 13.409], [0.182, 8.664, 20.843], [8.582, 3.791, 19.739], [1.866, 9.332, 22.758], [4.921, 6.08, 20.644], [2.786, 2.93, 15.984], [7.112, 4.406, 24.59], [8.254, 2.309, 17.836], [3.608, 4.403, 24.592], [0.115, 8.215, 23.038], [5.36, 5.553, 24.156], [8.86, 4.072, 22.775], [3.141, 5.757, 16.128], [3.618, 9.641, 24.576], [8.865, 0.291, 24.164], [4.494, 4.111, 15.989], [5.36, 4.073, 22.78], [0.114, 4.406, 24.585], [7.114, 8.212, 23.042], [1.266, 3.423, 14.682], [0.111, 6.845, 24.51], [5.357, 6.8, 22.564], [0.384, 1.954, 15.95], [8.763, 5.464, 20.742], [5.369, 9.33, 22.761], [1.864, 6.805, 22.56], [3.48, 3.246, 20.916], [8.274, 5.464, 14.177], [7.109, 1.587, 24.548], [0.116, 9.643, 24.576], [0.114, 1.586, 24.537], [8.886, 9.104, 20.212], [3.616, 8.213, 23.04], [7.109, 6.846, 24.519], [3.651, 6.657, 17.827], [3.992, 7.931, 20.989], [0.381, 9.894, 13.18], [1.046, 3.391, 18.561], [8.856, 6.802, 22.561], [7.118, 9.642, 24.581], [6.983, 8.743, 20.934], [3.194, 5.648, 19.691], [0.714, 0.73, 18.777], [1.863, 5.553, 24.149], [2.669, 10.455, 17.063], [7.109, 2.959, 23.073], [0.244, 2.879, 20.965], [5.155, 9.314, 20.171], [8.861, 5.553, 24.151], [5.155, 10.449, 15.875], [5.616, 10.318, 18.37], [5.367, 0.291, 24.165], [1.868, 1.549, 22.585], [10.034, 0.469, 14.76], [8.864, 9.33, 22.759], [1.867, 0.291, 24.162], [4.061, 0.429, 20.589], [9.675, 2.061, 19.37], [1.803, 1.831, 17.48], [5.895, 2.779, 16.828], [0.376, 5.229, 15.24], [5.989, 0.876, 12.532], [1.442, 7.278, 15.564], [1.768, 7.44, 17.661], [9.287, 8.75, 16.704], [9.566, 7.273, 16.037], [6.887, 0.892, 16.96], [8.36, 7.073, 19.566], [8.626, 0.49, 19.893], [3.636, 8.84, 18.786], [6.626, 5.134, 20.446], [4.93, 4.921, 17.791], [1.443, 9.107, 19.034], [0.32, 9.375, 15.821], [4.243, 9.79, 17.217], [0.611, 0.668, 12.068], [4.332, 2.018, 19.988], [5.684, 7.215, 19.013], [5.205, 8.618, 14.552], [0.194, 5.596, 20.512], [5.934, 2.496, 19.761], [4.308, 4.648, 11.502], [3.583, 2.104, 18.496], [9.872, 8.89, 18.338]]}, "structure_after_r2SCAN": {"cell_angstrom": [10.5, 10.5, 30.0], "elements": "Si O Si Si Si O O Si O O Si O O O O O Si O Si O O O O Si O Si Si O O O O Si O O O Si Si Si O O O Si Si Si Si O Si O O O O O O Si O O Si O O O O O O O O O Si O O Si O O Hf Hf O O O O Hf O Hf O O O O O O O Hf O O O O Hf Hf O O O Hf Hf O O Hf Hf O O O Hf O O O O O O O Hf Hf O Hf O O O O O O O O Hf O Hf O Hf Hf O O Hf O Hf O Hf O Hf Hf O O O Lu O V O Lu O O O O O Lu O V V V O Lu O O O O O", "tags": "000101000001100001110101011000110100001110110110101011000011010011101011212221211122111211212222122122212211221122212211112211121211211221221111111111111111111111111111", "positions_angstrom": [[4.517, 4.554, 6.399], [3.075, 4.313, 7.092], [4.161, 9.939, 6.416], [6.565, 5.7, 14.052], [8.043, 7.101, 6.482], [4.437, 0.581, 10.376], [4.951, 3.144, 5.742], [3.866, 0.668, 8.897], [1.1, 3.578, 8.759], [8.564, 9.489, 8.848], [5.426, 1.963, 6.759], [2.938, 7.979, 14.074], [7.692, 9.908, 11.3], [9.339, 2.092, 8.487], [1.422, 2.11, 6.652], [8.844, 5.83, 5.885], [1.598, 0.598, 7.232], [8.513, 0.872, 13.451], [4.481, 0.734, 11.974], [9.734, 8.273, 10.912], [9.036, 8.365, 6.544], [1.859, 3.702, 11.468], [6.899, 2.22, 7.325], [9.768, 5.712, 14.009], [2.257, 0.732, 8.711], [5.154, 6.021, 11.39], [8.996, 9.65, 10.416], [7.51, 6.721, 7.979], [4.508, 1.939, 8.113], [8.569, 0.456, 6.59], [0.503, 5.989, 11.048], [0.322, 7.453, 11.742], [5.689, 4.797, 7.506], [2.861, 4.171, 13.767], [2.621, 10.382, 6.197], [6.006, 6.187, 8.278], [9.541, 4.578, 6.601], [8.461, 1.982, 7.106], [4.234, 7.313, 11.798], [5.711, 6.129, 9.87], [9.854, 3.599, 10.699], [9.264, 9.726, 7.38], [3.283, 3.663, 12.284], [7.074, 7.245, 18.402], [1.624, 3.633, 7.206], [3.968, 9.774, 12.641], [3.151, 8.309, 12.51], [5.227, 0.574, 5.944], [6.381, 5.94, 12.436], [0.638, 4.596, 6.341], [2.033, 0.566, 11.515], [5.017, 7.252, 7.557], [1.762, 8.185, 11.696], [7.313, 10.484, 12.788], [9.304, 4.631, 8.234], [4.519, 5.859, 5.408], [5.155, 7.275, 5.931], [0.322, 10.137, 7.425], [5.999, 6.894, 14.936], [6.937, 9.275, 13.74], [6.736, 7.377, 5.547], [10.342, 7.093, 13.309], [4.384, 8.617, 5.51], [4.37, 9.854, 8.056], [10.356, 4.47, 13.057], [10.018, 0.392, 10.698], [0.448, 4.454, 11.526], [8.979, 3.137, 6.084], [7.381, 8.564, 17.51], [10.008, 3.449, 9.119], [3.81, 2.148, 12.42], [4.204, 8.375, 16.581], [3.385, 3.258, 23.143], [1.392, 4.512, 20.306], [8.628, 1.847, 22.658], [3.387, 1.885, 24.617], [1.638, 4.376, 22.841], [7.338, 5.807, 17.771], [-0.114, 3.261, 23.138], [5.73, 4.402, 14.542], [6.708, 4.022, 18.43], [8.472, 10.508, 16.098], [5.134, 1.847, 22.657], [3.383, 7.145, 24.588], [0.608, 1.989, 13.444], [-0.048, 8.909, 20.939], [8.364, 3.998, 19.853], [1.64, 9.632, 22.829], [4.735, 6.351, 20.727], [2.661, 3.159, 16.086], [6.886, 4.706, 24.661], [8.157, 2.59, 17.868], [3.382, 4.703, 24.663], [-0.111, 8.516, 23.109], [5.134, 5.854, 24.227], [8.634, 4.373, 22.846], [3.032, 5.95, 16.164], [3.392, 9.942, 24.647], [8.638, 0.591, 24.235], [4.395, 4.294, 16.029], [5.134, 4.373, 22.851], [-0.112, 4.706, 24.656], [6.888, 8.512, 23.113], [1.198, 3.515, 14.708], [-0.115, 7.145, 24.581], [5.131, 7.1, 22.635], [0.295, 2.094, 15.975], [8.574, 5.694, 20.83], [5.143, 9.63, 22.832], [1.638, 7.105, 22.631], [3.259, 3.513, 21.002], [8.212, 5.529, 14.21], [6.883, 1.888, 24.618], [-0.11, 9.943, 24.647], [-0.112, 1.887, 24.608], [8.676, 9.342, 20.262], [3.39, 8.513, 23.111], [6.883, 7.146, 24.59], [3.529, 6.857, 17.86], [3.76, 8.209, 21.038], [0.344, 9.95, 13.232], [0.82, 3.574, 18.615], [8.63, 7.102, 22.632], [6.892, 9.942, 24.652], [6.771, 9.029, 20.997], [3.038, 5.868, 19.742], [0.619, 0.898, 18.843], [1.637, 5.854, 24.22], [2.671, 10.78, 16.973], [6.883, 3.259, 23.144], [0.044, 3.158, 21.031], [4.945, 9.582, 20.224], [8.635, 5.853, 24.222], [5.194, 10.58, 15.919], [5.458, 10.583, 18.443], [5.141, 0.591, 24.236], [1.642, 1.849, 22.656], [9.98, 0.567, 14.79], [8.638, 9.63, 22.83], [1.641, 0.591, 24.233], [3.876, 0.701, 20.668], [9.536, 2.325, 19.412], [1.664, 2.029, 17.547], [5.754, 2.946, 16.91], [0.315, 5.354, 15.229], [5.986, 0.902, 12.518], [1.339, 7.405, 15.611], [1.645, 7.617, 17.718], [9.168, 8.905, 16.773], [9.449, 7.421, 16.135], [6.83, 1.075, 17.066], [8.166, 7.322, 19.658], [8.472, 0.716, 19.842], [3.477, 9.121, 18.798], [6.459, 5.441, 20.6], [4.814, 5.124, 17.824], [1.274, 9.257, 19.163], [0.232, 9.492, 15.874], [4.164, 10.01, 17.229], [0.576, 0.708, 12.106], [4.152, 2.299, 20.094], [5.508, 7.445, 19.074], [5.156, 8.725, 14.607], [0.003, 5.85, 20.522], [5.75, 2.796, 19.864], [4.286, 4.654, 11.514], [3.404, 2.401, 18.609], [9.743, 9.064, 18.409]]}, "run_times": ["melt and quench of 2 cells with the learned potential PET-MAD, 64 runs (168 atoms): 2,407 to 5,410 s each on 4 vCPUs (AMD EPYC, Intel Xeon).", "r²SCAN relaxation, 128 runs (168 atoms): 108 to 1,601 s each on 16 vCPUs (AMD EPYC, Intel Xeon).", "HSE06 single point, 4 runs (168 atoms): 664 to 1,218 s each on 16 vCPUs (AMD EPYC, Intel Xeon)."]}